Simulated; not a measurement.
{"formula": "Ag5Ga4", "space_group": "I4/mmm", "property": "optical response and colour of a metal", "method": {"name": "r²SCAN", "program": "dft", "known_error": "In our tests on 21 metals, its reflectance near 633 nm missed the measured one by 4 percentage points in the median, but by 19 to 28 in copper, TiN and AuAl₂, and in an earlier test by 38 in VN."}, "notes": ["The spectrum is that of independent particles, without local fields or spin–orbit coupling. The free electrons' damping isn't calculated, but taken as 0.1 eV. The transitions between bands are smeared by 0.1 eV, and their lifetimes, which would smooth peaks and dips, are left out.", "A reflectance is a flat surface's at normal incidence, and the colour is that of its mirror reflection in daylight. They and ε are means over polarisations. The film is free-standing and has that mean ε, and the sunlight is AM1.5G. The sphere is far smaller than the wavelength, and a value for a range is a mean over photon energy.", "r²SCAN puts the filled d bands of Ag too high, so any transitions from them begin too low, in a true metal by some tenths of an eV.", "The lowest plasmon is taken as the first energy at which ε₁ rises through zero with an ε₂ under 2, or under 5 if that zero is sharp. The strongest peak of energy loss can lie far higher. Over 8 eV ε₁ often grazes zero, so the plasmon can be many eV wide, and another zero could have counted. Its energy hasn't been tested against measurement."], "values": {"unscreened_plasma_energy_of_free_electrons_eV": 7.66, "least_unscreened_plasma_energy_over_polarisations_eV": 7.2, "polarisation_of_plasmon_and_onset": "along c", "lowest_plasmon_eV": 11.28, "interband_onset_eV": null, "reflectance_percent": {"450 nm": 83, "550 nm": 83, "633 nm": 83, "650 nm": 84}, "permittivity_at_633_nm": {"ε1": -30, "ε2": 19}, "interband_ε2": {"0.5 eV": 146, "0.75 eV": 73, "1 eV": 62, "1.25 eV": 47, "1.5 eV": 30, "2 eV": 18, "3 eV": 5.8, "5 eV": 2.9}, "plasmonic_quality_−ε1/ε2_at_633_nm": 1.5, "colour_CIELAB": {"L*": 93, "a*": 0, "b*": 0, "C*": 0}, "sunlight_absorbed_by_an_opaque_piece_percent": 15, "daylight_through_a_10_nm_film_percent": 17, "width_of_hyperbolic_range_eV": 0.0, "absorption_of_a_small_sphere_in_water_um2_per_um3": {"400 to 700 nm": 7.0, "700 to 1350 nm": 1.6}, "mean_interband_ε2_from_800_to_2500_nm": 65}, "structure": {"cell": {"a": 10.14, "c": 3.038}, "sites": [["Ag", "2a", 0, 0, 0], ["Ag", "8h", 0.3343, 0.3343, 0], ["Ga", "8i", 0.3313, 0, 0]], "relaxed_in": "r²SCAN", "starting_structure": "a calculated one from the Alexandria database"}, "ground_state": {"method": "r²SCAN", "program": "dft", "energy_above_hull_meV_per_atom": 101, "magnetic_order": "none"}, "notes_on_the_results": {"notes": ["The free electrons' plasma energy is 7.66 eV (7.2 across c and 8.5 along c). The plasmon is given for light polarised along c, where the crystal conducts best. With the transitions between bands, the lowest plasmon lies at 11.28 eV, where that polarisation's ε₁ rises through zero and ε₂, with the free electrons' part, is 1.1.", "For light polarised along c, the ε₂ of the transitions between bands is already over 1 at 0.3 eV, the lowest energy that is looked at, so no onset is given. A clear window, in which it stays under 1 just above the plasmon, is looked for only where the plasmon lies under 5 eV.", "At 633 nm, depending on the polarisation, it reflects 82% across c and 86% along c, a contrast of 5 points by the unrounded values.", "The absorption of a small sphere of it in water has no strong, clear peak between 0.5 and 5 eV, but rises to 173 μm² per μm³ by 5 eV. The sphere's plasmon needs ε₁ near −3.5 and a small ε₂.", "The remaining notes are on the crystal's structure and ground state.", "Another structure of this formula, one from Alexandria in space group C2/m, lies 39 meV per atom below the crystal."]}, "run_times": {"this_property": ["r²SCAN single point with independent-particle optics (9 atoms, 375 k-points, 123 bands, k·p interpolation between the k-points): 2.6 min on 4 vCPUs (Intel Xeon)."]}}